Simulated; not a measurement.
{"formula": "Fr2EuH4", "space_group": "I4/mmm", "property": "refractive index and optical absorption", "method": {"name": "r²SCAN+rVV10 by independent particles, moved to HSE06's gap, without excitons, local fields, phonons or spin–orbit coupling", "program": "dft", "known_error": "In our test on PbTe, whose gap spin–orbit coupling nearly closes, this method falsely made it a solar cell of 28% efficiency."}, "notes": ["Spin–orbit coupling, which is left out, may change the gap and this spectrum.", "The onsets share the error of HSE06's gap. In our tests on three rock-salt chalcogenides of divalent europium, HSE06's gap was 1 to 1.5 eV narrower than the measured one, and we have no test on its other compounds.", "The remaining notes are on the crystal's structure and ground state.", "Nearly all the compounds of Fr from which the hull is built are copies of like elements' compounds, so a missing competing phase is likelier than usual.", "r²SCAN can make the volume of a compound of divalent Eu 5% too small.", "r²SCAN puts europium's filled 4f states too high, so the real gap may be much wider than r²SCAN's.", "The ground state's two gaps alone don't show whether spin–orbit coupling has inverted the bands.", "With spin–orbit coupling a gap in r²SCAN+rVV10 is usually too narrow, unless the bands are inverted, so it needn't be nearer the real one than the gap without.", "r²SCAN+rVV10 can choose the wrong magnetic order, or give one to a crystal that really has none."], "caution": "Some of these results are doubtful; see the notes after them.", "structure": {"cell": {"a": 4.732, "c": 15.841}, "sites": [["Fr", "4e", 0, 0, 0.35], ["Eu", "2a", 0, 0, 0], ["H", "4c", 0, 0.5, 0], ["H", "4e", 0, 0, 0.1519]], "relaxed_in": "r²SCAN+rVV10", "starting_structure": "a guess, made by putting other elements into another crystal's structure, with its cell estimated from like compounds, by learned potentials and a fit to DFT's volumes"}, "values": {"refractive_index_at_long_wavelengths": 1.94, "electronic_permittivity": 3.78, "refractive_index_at_589_nm": 1.87, "refractive_index_at_589_nm_by_polarisation": {"across c": 1.77, "along c": 2.07}, "birefringence_at_long_wavelengths": 0.087, "birefringence_at_589_nm": 0.305, "abbe_number": null, "onset_of_direct_absorption_at_1_per_μm_eV": 1.84, "onset_above_band_gap_eV": 0.0, "onset_of_direct_absorption_at_10_per_μm_eV": 1.84, "direct_absorption_at_589_nm_per_μm": 8.6, "efficiency_of_an_ideal_solar_cell_0.5_μm_thick_by_direct_absorption_percent": 26.4}, "ground_state": {"method": "r²SCAN+rVV10", "program": "dft", "energy_above_hull_meV_per_atom": 46, "magnetic_order": "antiferromagnetic"}, "notes_on_the_results": {"notes": ["Spin–orbit coupling takes much of r²SCAN+rVV10's gap, so this spectrum, which lacks it, may be far from the real one.", "Every transition is moved up by 1.65 eV, which makes the least direct gap 1.84 eV, as in HSE06. That is also its band gap.", "The transition across r²SCAN+rVV10's least direct gap is weak: its Kane energy 2|p|²/m is 0.08 eV, as a mean over polarisations (0.12 across c and 0.00 along c). That is summed over the 2 transitions within about 0.03 eV of the lowest. The first transition at that point whose mean Kane energy is 1 eV or more lies 2.49 eV higher. But absorption is strong just above that gap, so the transition across the least direct gap doesn't describe the edge.", "The polarisations' onsets lie close together: their spread, from where one reaches 1 per μm to where all do, is 0.06 eV.", "Up to 9 eV, the mean ε₂, smoothed by 0.1 eV, has 5 peaks, of which the lowest in energy and the most prominent are 2.5 at 1.9 eV, 2.2 at 2.4 eV, 2.5 at 5.6 eV and 2.5 at 6.3 eV.", "Light of 589 nm lies above the direct gap, so the index there is the real part of a complex one, which we haven't tested and which can change fast with the wavelength. The mean index doesn't rise from 656 nm to 486, where it is 2.34 and 1.64, so it has no Abbe number.", "Sunlight (AM1.5G) offers 18.6 mA/cm² above the band gap of 1.84 eV, of which a film 500 nm thick on a mirror, with no reflection at its front, absorbs 18.6. With only the radiative loss of a perfect absorber with that gap, a film's efficiency would be 26.4%. That is as uncertain as the absorption near the edge.", "The shift exceeds the gap that it corrects, so the strength of the absorption near the edge is uncertain. Where that absorption is strong, the index is uncertain too, even at long wavelengths. In a magnet one shift for all transitions is crude, and those within an ion's own shell, which colour many such crystals, are missing. r²SCAN+rVV10 misplaces the f levels of Eu, so the transitions from or to them are unreliable.", "The order of its spins splits polarisations that the given structure makes alike, so the spread of the onsets is unsure, and the birefringence may owe something to that order."]}, "run_times": {"this_property": ["HSE06 single point with band energies (14 atoms, 3×3×3 k-mesh, bands at 7 k-points, spin-polarised): 27 s on 32 vCPUs (Intel Xeon).", "r²SCAN+rVV10 single point with independent-particle optics, 2 runs (14 atoms, 128 k-points, spin-polarised): 31 s (1 k-point for the optics, 42 empty bands) and 10 min (89 empty bands, k·p interpolation between the k-points) on 16 vCPUs (Intel Xeon).", "Together these used 3.1 vCPU-hours."]}}